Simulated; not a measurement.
{"formula": "Sr4Fe3RuO12", "space_group": "P4/mmm", "property": "orbital make-up of the electronic states", "method": {"name": "r²SCAN+U (U = 2.5 eV on Fe), with Löwdin's projections of the states", "program": "our DFT code", "known_error": "In our tests on eleven compounds of Cr to Ni, VASP's U, which acts on other orbitals than our DFT code's, gave the d states 1 to 9 points more of the valence edge, in one made the lowest empty state another band's, and moved the d states' centre up by up to 0.4 eV and the anion's p down by up to 0.6 in the five where those were compared, while another choice of orbitals often changes a share by 10 to 60% of itself."}, "notes": ["Our DFT code projects the states on free atoms' orbitals, made orthogonal by Löwdin's method, and our own script averages over energy, so counts and shares are approximate.", "A shell's centre is the mean energy of the middle 80% of its filled states, over all its element's atoms, and its marks are the means around their 10% and 90% points. Its count includes its share of the bonds, so a formally empty shell has one too.", "What a shell has below the lowest energy that is counted, as in the 2s bands of N, O and F, is left out, so its count can be short.", "Energies are from the Fermi level, and states are counted down to −12 eV. A shell may have gaps between its marks, so its centre is a mean and needn't be a level. Weight in a distant band can pull a mark far out, and the centre too.", "The U lowers the filled states of the shell that it acts on and raises the empty ones, so these figures depend on its size.", "Densities of states are of both spins, and are converged to about 5%, except beside narrow peaks and in dips. Those at the Fermi level are averaged over about 0.1 eV, so beside a steep edge they take in its tail.", "The rest of the states lies in shells that aren't named, such as most elements' outer s, or in no orbital, as between the atoms. Most metals' empty p shells aren't projected on, so their neighbours' counts and shares take in part of that weight.", "The empty d shell of Sr is projected on for the shares, and not for the counts.", "The d shell of Sr is wide enough to take in part of the neighbours' states, so its weight at the Fermi level can be too high.", "The remaining notes are on the crystal's structure and ground state.", "r²SCAN+U can choose the wrong magnetic order, or give one to a crystal that really has none."], "caution": "The crystal's structure or ground state is in some doubt; see the notes after the results.", "structure": {"cell": {"a": 5.499, "c": 7.768}, "sites": [["Sr", "4i", 0, 0.5, 0.2433], ["Fe", "1a", 0, 0, 0], ["Fe", "1b", 0, 0, 0.5], ["Fe", "1c", 0.5, 0.5, 0], ["Ru", "1d", 0.5, 0.5, 0.5], ["O", "2g", 0, 0, 0.2429], ["O", "2h", 0.5, 0.5, 0.2512], ["O", "4j", 0.2465, 0.2465, 0], ["O", "4k", 0.2527, 0.2527, 0.5]], "relaxed_in": "r²SCAN+U (U = 2.5 eV on Fe)", "starting_structure": "a guess, made by putting other elements into another crystal's structure, and relaxing or resizing it with learned potentials"}, "values": {"filled_shells": {"Fe 3d": {"electrons_per_atom": 5.6, "centre_eV": -6.27, "lower_mark_eV": -7.7, "upper_mark_eV": -2.5}, "Ru 4d": {"electrons_per_atom": 5.5, "centre_eV": -4.78, "lower_mark_eV": -6.9, "upper_mark_eV": -0.6}, "O 2p": {"electrons_per_atom": 5.1, "centre_eV": -3.0, "lower_mark_eV": -6.1, "upper_mark_eV": -1.1}}, "states_at_the_fermi_level_per_eV_per_atom": 0.053, "mean_states_per_eV_per_atom_in_ranges_from_the_fermi_level": {"−1.5 to 0 eV": 0.43, "−0.3 to 0 eV": 0.05, "0 to 0.3 eV": 0.051, "0 to 1.5 eV": 0.22}, "shares_at_the_fermi_level_percent": {"O 2p": 60, "Ru 4d": 23, "Fe 3d": 10, "Sr 4d": 2, "the rest": 5}, "states_at_the_fermi_level_per_eV_per_atom_of_its_element": {"Sr 4d": 0.005, "Fe 3d": 0.037, "Ru 4d": 0.25, "O 2p": 0.053}}, "ground_state": {"method": "r²SCAN+U", "program": "our DFT code", "energy_above_hull_meV_per_atom": 7, "magnetic_order": "ferrimagnetic"}, "notes_on_the_results": {"notes": ["Within 1.5 eV of the Fermi level the density of states, per eV and atom and averaged over about 0.1 eV, is highest (0.86) at the lower end of that range. Within 1.5 eV of the Fermi level it is lowest (0.044) at +0.10 eV.", "The remaining notes are on the crystal's structure and ground state.", "The Fe ions lie on a symmetry axis and, by a rough count from the net moment, may have their d level partly filled, and no run started from a Jahn–Teller distortion that alternates from ion to ion. So r²SCAN+U could have missed a gap that needs such a distortion, or an order of the orbitals or charges.", "The electrons with a U may settle in several states, and this is the lowest that a search found in this cell.", "The crystal comes out as a metal with its U, which suits insulators: a U favours moments, and an order of charges or orbitals that would open a gap can be missed.", "The ground state leaves out spin–orbit coupling, which is strong on Ru, and can change or remove the moments, and with them the order and any gap."]}, "run_times": {"this_property": ["Our DFT code, r²SCAN+U single point with density of states, 2 runs (20 atoms, 245 k-points, 1,296-point k-mesh for the density of states, spin-polarised): 65 to 83 s each on 16 vCPUs (AMD EPYC).", "Of these, the runs added for the analysis of the shells (methods run: r²SCAN+U) used 17 vCPU-minutes.", "Of these, the runs added for the analysis of the Fermi level (methods run: r²SCAN+U) used 22 vCPU-minutes.", "A calculation may also rest on runs that weren't added for it."]}}